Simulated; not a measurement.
{"formula": "Rb3CaCd2F9", "space_group": "P-3m1", "property": "band gap", "method": {"name": "HSE06, without phonons or spin–orbit coupling, but for the values that name the coupling", "program": "dft"}, "structure": {"cell": {"a": 6.258, "c": 7.669}, "sites": [["Rb", "1a", 0, 0, 0], ["Rb", "2d", "1/3", "2/3", 0.3276], ["Ca", "1b", 0, 0, 0.5], ["Cd", "2d", "1/3", "2/3", 0.8326], ["F", "3e", 0.5, 0, 0], ["F", "6i", 0.1666, 0.8334, 0.6676]], "relaxed_in": "r²SCAN", "starting_structure": "a calculated one from the Alexandria database"}, "values": {"band_gap_eV": 6.35, "gap_type": "direct", "valence_top_at": "Γ", "conduction_bottom_at": "Γ", "least_direct_gap_eV": 6.35, "band_gap_with_spin_orbit_eV": 6.35}, "ground_state": {"method": "r²SCAN", "program": "dft", "energy_above_hull_meV_per_atom": 0, "band_gap_eV": 5.04, "magnetic_order": "none"}, "notes_on_the_results": {"notes": ["The valence bands are as high at L, to within 0.01 eV.", "Spin–orbit coupling doesn't change the gap in r²SCAN on this structure, and so is taken not to change HSE06's."], "on_the_method": {"known_error": "In our tests on 19 halides to which it gave over 6 eV, HSE06 was 2 eV narrower than the measured gap on average."}}, "run_times": {"this_property": ["HSE06 single point with band energies (15 atoms, 18 k-points, bands at 2 k-points): 12 s on 16 vCPUs (AMD EPYC).", "r²SCAN+SOC single point with band energies (15 atoms, 36 k-points, with a search for the band edges over many further k-points): 8 s on 16 vCPUs (AMD EPYC).", "Together these used 5.3 vCPU-minutes.", "Of these, the runs added for a study of the band edges with spin–orbit coupling (methods run: r²SCAN+SOC) used 2.1 vCPU-minutes.", "A calculation may also rest on runs that weren't added for it."]}}